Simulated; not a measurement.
{"material": "amorphous B₅₀N₅₀ at 2.188 g/cm³", "family": "covalent amorphous films", "design": {"base": "B", "second": "N", "second_percent": 50, "third": null, "third_percent": 0, "fourth": null, "fourth_percent": 0, "packing": 60}, "nominal_atomic_percent": {"B": 50.0, "N": 50.0}, "method": "One cell of this glass, which learned potentials quenched from the melt and DFT then relaxed. One cell's values scatter about the glass's. Springs hindered gas molecules from forming while it was hot, and where there is Si they also hinder any O from bonding to C or H. The density is an input. So fast a quench leaves far more dangling bonds than a real film has, and the composition may really crystallise or unmix. VASP then calculated the cells in r²SCAN+rVV10 at one k-point, without spin. A cell counts as relaxed if no force is over 0.15 eV/Å. A learned potential proposes how the ions follow a strain or a field, and directions in which it slides are pinned. That can leave one cell's modulus a fifth too high. The moduli are Voigt's averages, an upper bound. Neighbours are counted within 0.4 Å of the sum of their covalent radii but not across four-membered rings, and their means are over the atoms other than hydrogen. The mean bond length averages each kind of bond's median, and leaves out bonds to hydrogen. The formation energy is from the elements' crystals and molecules, whose runs had their own cutoff and k-meshes, with no correction. The electrons' responses are plain r²SCAN's. The spectrum is of independent electrons on a finer mesh, with the empty bands raised by HSE06's shift. The index is at 633 nm, from ε∞ in a finite field, with that spectrum's dispersion. A defect's absorption can pull a cell's index below √ε∞.", "check_against_measurements": {"summary": "Against measurements on deposited films, at their measured densities, this method's mean error, and its root-mean-square error in a change, were: Young's modulus 15% high and 31% (9 cases, and 4 with no value); index 31% high and 76% (10 cases, and 7 with no value); dielectric constant κ 4% low and 23% (13 cases, and 1 with no value). Over amorphous materials of all sorts, they were 1% high and 2% for 50 bond lengths, and 1% high and 13% for 53 coordination numbers. The index did no better than predicting no change. No formation energy or thermal conductivity was compared.", "properties": {"Young's modulus": {"bar": "missed, with an error in a change of 31%, against a bar of 22% and 143% for predicting no change", "least_change_taken_as_resolved": "37%"}, "dielectric constant κ": {"bar": "missed, with an error in a change of 23%, against a bar of 15% and 40% for predicting no change", "least_change_taken_as_resolved": "27%"}, "mean bond length": {"bar": "missed, with an error in a change of 2.7% among films, against a bar of 2% and 22% for predicting no change", "least_change_taken_as_resolved": "4%"}, "mean coordination number": {"bar": "missed, with an error in a change of 13% (15% among films), against a bar of 10% and 69% for predicting no change", "least_change_taken_as_resolved": "17%"}}, "failed": {"refractive index": "an error in a change of 76%, against a bar of 3.5% and 18% for predicting no change"}}, "atoms_in_the_cell": {"B": 50, "N": 50}, "density_g_per_cm3": 2.188, "youngs_modulus_gpa": 176.419, "mean_coordination": 2.98, "mean_bond_length_angstrom": 1.458, "formation_energy_ev_per_atom": -1.034, "pressure_gpa": -1.337, "static_dielectric_constant": 5.658, "refractive_index": 1.975, "bulk_modulus_gpa": 126.783, "shear_modulus_gpa": 69.561, "electronic_dielectric_constant": 3.75, "hse06_gap_between_levels_at_gamma_ev": 3.458, "failures": [], "structure_from_the_learned_potential": {"cubic_cell_side_angstrom": 9.802, "positions_angstrom": {"B": [[2.21, 3.436, 0.037], [3.474, 5.35, 8.977], [1.789, 1.048, 0.948], [1.131, 5.285, 3.32], [0.348, 5.902, 7.247], [4.985, 7.742, 4.8], [3.679, 1.947, 3.388], [3.011, 0.153, 8.824], [9.657, 7.538, 9.01], [1.736, 2.761, 2.506], [9.47, 9.155, 0.862], [9.57, 3.566, 7.756], [9.374, 3.225, 3.658], [8.551, 5.443, 9.033], [7.296, 4.175, 3.929], [7.532, 2.472, 2.168], [1.631, 9.743, 6.704], [0.206, 9.492, 4.657], [7.474, 7.396, 4.785], [5.42, 9.434, 8.867], [9.271, 1.24, 6.603], [7.644, 3.152, 9.384], [7.858, 8.99, 8.758], [2.006, 4.137, 7.601], [4.343, 0.526, 1.148], [7.658, 0.521, 3.407], [8.85, 7.838, 6.802], [3.999, 8.904, 6.82], [7.135, 6.466, 0.602], [7.692, 4.716, 1.646], [4.686, 2.62, 5.554], [6.946, 0.303, 0.916], [1.332, 1.837, 8.069], [6.773, 1.308, 5.528], [0.175, 7.334, 4.885], [5.817, 5.826, 8.498], [2.388, 5.689, 1.335], [6.346, 6.409, 2.903], [0.044, 0.961, 2.664], [6.425, 8.469, 6.785], [3.092, 4.177, 4.346], [9.751, 6.502, 1.309], [6.885, 2.1, 7.329], [4.738, 6.463, 1.0], [6.672, 4.99, 6.228], [8.777, 5.458, 4.533], [2.496, 8.266, 4.913], [3.272, 6.51, 3.348], [5.192, 0.881, 3.788], [4.259, 4.78, 6.674]], "N": [[3.039, 0.45, 0.431], [0.491, 2.277, 3.119], [5.644, 5.23, 7.104], [1.852, 0.498, 8.012], [7.878, 1.36, 6.429], [6.51, 0.585, 4.297], [6.936, 5.081, 2.897], [5.563, 0.103, 0.441], [7.921, 2.959, 3.562], [4.15, 9.382, 8.177], [0.735, 4.49, 7.08], [7.589, 4.798, 5.277], [7.588, 3.426, 1.09], [0.409, 0.287, 5.941], [6.834, 2.316, 8.684], [4.262, 1.614, 4.641], [7.595, 7.978, 6.085], [8.994, 8.426, 8.087], [6.568, 8.99, 8.122], [3.217, 5.003, 7.6], [4.386, 0.979, 2.532], [5.142, 8.356, 6.117], [8.083, 9.433, 0.315], [5.877, 2.24, 6.229], [2.554, 4.852, 0.187], [7.317, 1.098, 2.079], [4.658, 6.055, 9.377], [0.149, 6.951, 6.301], [2.152, 2.967, 8.485], [6.056, 6.811, 1.502], [1.045, 5.816, 1.983], [8.731, 6.869, 4.219], [2.707, 8.948, 6.147], [0.069, 2.147, 7.537], [6.187, 7.192, 4.133], [0.132, 7.797, 0.582], [3.559, 6.361, 1.898], [1.104, 8.293, 4.344], [7.105, 6.103, 9.031], [9.028, 0.171, 3.637], [9.78, 4.599, 4.001], [0.554, 0.386, 1.449], [1.85, 2.525, 1.097], [3.637, 7.596, 4.256], [8.436, 5.865, 1.068], [4.037, 3.961, 5.457], [8.623, 4.035, 8.699], [2.406, 5.45, 3.98], [9.746, 6.18, 8.596], [2.88, 3.158, 3.31]]}}, "structure_relaxed_by_dft": {"cubic_cell_side_angstrom": 9.802, "positions_angstrom": {"B": [[2.268, 3.399, 0.032], [3.509, 5.34, 8.996], [1.779, 1.034, 0.925], [1.13, 5.286, 3.316], [0.397, 5.908, 7.231], [4.99, 7.75, 4.808], [3.66, 1.961, 3.389], [3.0, 0.125, 8.823], [9.658, 7.528, 9.022], [1.718, 2.801, 2.486], [9.457, 9.132, 0.865], [9.576, 3.566, 7.68], [9.362, 3.241, 3.646], [8.486, 5.454, 8.778], [7.222, 4.149, 3.936], [7.543, 2.49, 2.124], [1.621, 9.734, 6.703], [0.212, 9.5, 4.626], [7.477, 7.399, 4.798], [5.406, 9.407, 8.883], [9.274, 1.231, 6.591], [7.621, 3.177, 9.348], [7.853, 8.971, 8.782], [2.039, 4.135, 7.6], [4.319, 0.5, 1.152], [7.655, 0.539, 3.399], [8.869, 7.856, 6.815], [3.999, 8.902, 6.819], [7.185, 6.52, 0.672], [7.68, 4.739, 1.717], [4.714, 2.638, 5.561], [6.935, 0.301, 0.911], [1.358, 1.84, 8.049], [6.767, 1.272, 5.544], [0.194, 7.32, 4.877], [5.848, 5.851, 8.538], [2.411, 5.654, 1.346], [6.308, 6.398, 2.921], [0.018, 0.996, 2.61], [6.431, 8.476, 6.794], [3.089, 4.19, 4.368], [9.735, 6.464, 1.326], [6.885, 2.053, 7.357], [4.746, 6.49, 1.016], [6.685, 4.996, 6.248], [8.756, 5.461, 4.528], [2.492, 8.275, 4.911], [3.27, 6.526, 3.348], [5.188, 0.892, 3.785], [4.289, 4.805, 6.69]], "N": [[3.019, 0.408, 0.427], [0.469, 2.31, 3.07], [5.669, 5.25, 7.145], [1.836, 0.483, 8.018], [7.877, 1.327, 6.444], [6.509, 0.582, 4.293], [6.799, 5.032, 2.916], [5.541, 0.082, 0.455], [7.916, 2.977, 3.53], [4.14, 9.356, 8.182], [0.771, 4.492, 7.058], [7.568, 4.775, 5.274], [7.628, 3.471, 1.062], [0.409, 0.282, 5.92], [6.851, 2.248, 8.722], [4.283, 1.654, 4.629], [7.611, 7.991, 6.099], [8.999, 8.429, 8.109], [6.562, 8.98, 8.138], [3.239, 5.006, 7.617], [4.342, 0.96, 2.539], [5.149, 8.371, 6.121], [8.054, 9.367, 0.352], [5.879, 2.219, 6.265], [2.609, 4.816, 0.206], [7.311, 1.116, 2.059], [4.681, 6.071, 9.393], [0.186, 6.973, 6.306], [2.181, 2.958, 8.468], [6.053, 6.832, 1.52], [1.065, 5.759, 1.96], [8.729, 6.869, 4.245], [2.706, 8.954, 6.147], [0.095, 2.154, 7.499], [6.183, 7.192, 4.151], [0.133, 7.777, 0.591], [3.567, 6.362, 1.912], [1.11, 8.3, 4.321], [7.15, 6.12, 9.088], [9.03, 0.184, 3.609], [9.767, 4.613, 3.994], [0.521, 0.412, 1.399], [1.919, 2.497, 1.102], [3.642, 7.605, 4.262], [8.402, 5.959, 1.321], [4.074, 3.99, 5.465], [8.52, 4.058, 8.506], [2.41, 5.46, 3.99], [9.72, 6.169, 8.577], [2.844, 3.157, 3.345]]}}, "run_times": ["melt and quenches on learned NEPs in LAMMPS, and an anneal on PET-MAD-S 1.6, 6 runs (100 atoms): 4,139 to 4,462 s each on 4 vCPUs (AMD EPYC).", "r²SCAN+rVV10 relaxation in VASP, 5 runs (100 atoms): 176 to 1,944 s each on 16 vCPUs (AMD EPYC, Intel Xeon).", "r²SCAN response to a field in VASP, 3 runs (100 atoms): 347 to 831 s each on 16 vCPUs (AMD EPYC).", "r²SCAN+rVV10 force constants in VASP, 3 runs (100 atoms): 440 to 761 s each on 16 vCPUs (AMD EPYC).", "r²SCAN+rVV10 elastic constants in VASP, 5 runs (100 atoms): 316 to 2,751 s each on 16 vCPUs (AMD EPYC, Intel Xeon).", "HSE06 levels in VASP, 3 runs (100 atoms): 48 to 72 s each on 16 vCPUs (AMD EPYC, Intel Xeon).", "r²SCAN optical spectrum in VASP, 3 runs (100 atoms): 239 to 310 s each on 16 vCPUs (AMD EPYC, Intel Xeon).", "r²SCAN response to a field in VASP (again, by damped steps, as the Born charges had missed their sum rule) (100 atoms): 1,350 s on 16 vCPUs (AMD EPYC)."]}